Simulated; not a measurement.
{"material": "amorphous SiO₂/largely crystalline HfO₂ with an oxide layer of 75% Ti and 25% Ge", "family": "dipole layers between amorphous silica and largely crystalline hafnia", "design": {"dopant": "Ti", "codopant": "Ge", "share": 25}, "added_cations_1e14_per_cm2": {"Ge": 1.81, "Ti": 5.44}, "method": "Learned potentials made this structure. NEP89 quenched the two films, and PET-MAD relaxed them, and then, with every mass set to 25 u, melted the middle of the stack at 5000 K, held it at 3200 K for 4.5 ps, cooled it to 1400 K in 9 ps and then to 100 K, and relaxed it. r²SCAN at 500 eV (PAW, Γ point, dipole correction) then relaxed it for up to 12 steps, towards 0.12 eV/Å. Atoms tagged 0 stayed where the potentials put them, and those tagged 2 moved as one body. The undoped stacks' and crystalline oxides' values were calculated beforehand in the DFT code, with the same PAW files. A threshold shift is the vacuum step of a blank, which is the same stack with a layer of HfO₂, less this stack's.", "check_against_measurements": "This method missed its check: for six elements, differences between mean shifts were 0.32 V off, where 0.25 was allowed and predicting no change gives 0.44. That supports a large change's direction, and not its size. The other quantities are unchecked. No measured shift was compared for Ge. Measured with Ti alone, in other stacks: about +0.25 V for 1 nm of its oxide (Maeng et al., Applied Physics Letters 96, 082905, 2010).", "limits": "There is no silicon channel, gate metal or fixed charge, and the layer was put at the interface by hand. The potentials have no explicit long-range electrostatics. PET-MAD's energies favour large dipoles more than r²SCAN's do, so it probably exaggerates differences between layers. The slab's free faces can set its gap. The melt's height is fixed by an assumed volume for each oxide, which the added thickness mostly repeats.", "note": "This is one small glass. Its step scatters from glass to glass by 0.6 to 1.2 V, depending on the layer, so only the mean of many is a prediction. A state's shares are as the DFT code divides it among the atoms, and another division would give other shares.", "zero_of_the_shifts": "The blank only adds HfO₂ to HfO₂, which should shift nothing, yet its vacuum step lies 0.26 ± 0.05 V from that of the stack with no layer, for an unknown cause. So the zero of these shifts is unsure by about that much, and those from the blank were mostly more negative than the measured ones. This layer's mean shift is negative from the blank and positive from the stack with no layer, so the calculation doesn't show which way it moves a threshold.", "threshold_shift_of_all_cells_V": {"mean": -0.078, "standard_error": 0.054, "cells": 124, "mean_from_the_stack_with_no_layer": 0.187}, "r2SCAN": {"vacuum_step_hafnia_less_silica_eV": -1.645, "slab_gap_eV": 2.866, "highest_filled_state_shares": {"O": 0.95, "Si": 0.05, "Hf": 0.0, "Ti": 0.0, "Ge": 0.0}, "lowest_empty_state_shares": {"O": 0.22, "Si": 0.0, "Hf": 0.02, "Ti": 0.74, "Ge": 0.01}, "threshold_shift_V": 0.096, "largest_force_left_eV_per_angstrom": 0.094, "dopants": {"Ge": {"effective_coordination_number": 3.9, "oxygen_bond_angstrom": 1.76, "share_of_its_oxygens_on_Si": 0.25, "share_of_its_oxygens_on_Hf": 0.5}, "Ti": {"effective_coordination_number": 4.24, "oxygen_bond_angstrom": 1.873, "share_of_its_oxygens_on_Si": 0.33, "share_of_its_oxygens_on_Hf": 0.58}}, "Si_O_Si_bridges": 41, "oxygens_on_one_Si": 14, "O_O_bonds": 0}, "structure_from_the_learned_potentials": {"cell_angstrom": [10.5, 10.5, 29.0], "elements": "O O Si O O O O O O O Si O O O Si Si O O Si Si O O Si Si O O Si O Si Si O Si Si Si Si Si O Si Si O Si O Si O O O O O Si O O O O O O Si O O O O O O O Si O O Si O O O O O Hf O O Hf O O O O O Hf Hf Hf O Hf O O O O Hf O O O Hf O O Hf Hf O O O O O O O Hf O O O Hf Hf Hf O O O O O O O O Hf O O O Hf Hf Hf O Hf O Hf O O Hf O O O O Hf Hf Hf O O O O O Ti Ti O O O Ti O Ge O O O Ti O O O Ge O Ti Ti O O", "tags": "010111010010110100001001011111000111000000000101000011110111110111111000211212212211112222212211112211211212211121122121221121121222211211221221111111111111111111111111", "positions_angstrom": [[8.918, 8.432, 8.366], [7.668, 0.781, 13.164], [9.775, 1.052, 7.132], [8.22, 10.297, 10.206], [1.634, 8.742, 12.16], [5.757, 0.556, 11.039], [4.837, 8.443, 7.964], [0.04, 6.641, 12.353], [6.283, 1.078, 8.58], [0.777, 1.049, 6.545], [6.601, 1.819, 13.845], [5.702, 6.305, 5.535], [0.647, 0.235, 10.949], [5.152, 6.589, 9.989], [7.134, 6.383, 6.408], [0.607, 9.962, 12.345], [3.78, 4.45, 5.28], [2.109, 9.531, 5.42], [1.842, 8.138, 6.261], [5.511, 2.351, 7.934], [2.212, 6.778, 13.885], [2.535, 3.349, 7.234], [4.111, 5.93, 5.931], [8.845, 3.444, 10.423], [6.579, 3.515, 7.711], [1.041, 0.384, 13.592], [0.459, 1.418, 9.908], [3.758, 4.355, 12.213], [1.597, 7.174, 12.452], [7.889, 8.758, 9.66], [4.159, 5.885, 7.555], [8.142, 3.76, 7.433], [2.794, 3.078, 8.803], [10.24, 5.052, 12.53], [2.468, 4.804, 11.332], [3.873, 3.801, 16.609], [8.94, 2.442, 6.833], [2.239, 0.499, 6.118], [9.228, 8.556, 6.775], [8.087, 7.658, 6.006], [5.133, 6.892, 8.398], [8.111, 5.044, 6.408], [3.501, 2.99, 5.97], [4.367, 2.756, 9.003], [4.866, 2.257, 6.46], [10.245, 2.676, 10.585], [2.849, 6.98, 5.612], [8.972, 4.55, 11.617], [3.508, 9.333, 8.293], [3.264, 0.193, 7.399], [6.653, 6.576, 7.95], [2.259, 8.384, 7.83], [7.624, 7.513, 10.754], [2.43, 6.425, 11.278], [1.129, 4.305, 12.12], [5.196, 9.608, 10.575], [0.204, 7.961, 6.318], [2.463, 4.307, 9.794], [7.614, 2.379, 10.566], [5.926, 6.059, 12.508], [3.737, 8.977, 14.551], [5.321, 8.502, 11.752], [8.663, 4.085, 8.944], [7.032, 0.95, 10.078], [3.734, 9.7, 9.86], [9.932, 4.812, 14.116], [6.062, 7.096, 11.273], [1.886, 1.834, 9.296], [9.618, 9.359, 12.703], [9.102, 10.183, 6.523], [2.8, 1.732, 5.187], [9.939, 0.973, 8.752], [10.321, 8.014, 23.386], [5.036, 10.327, 20.14], [7.297, 2.638, 18.008], [6.82, 2.766, 23.389], [1.83, 5.316, 19.968], [1.573, 4.06, 23.76], [3.32, 1.291, 21.999], [6.447, 5.366, 15.126], [10.319, 9.266, 21.803], [3.32, 2.765, 23.387], [5.195, 1.111, 18.036], [10.278, 9.071, 19.672], [8.767, 7.235, 15.047], [8.598, 6.319, 18.448], [8.571, 1.62, 23.813], [3.32, 6.542, 22.001], [6.822, 6.541, 22.0], [8.569, 9.309, 23.761], [8.571, 5.429, 22.288], [10.237, 7.657, 18.164], [10.321, 6.544, 21.997], [1.569, 1.618, 23.811], [1.512, 1.308, 18.314], [4.867, 7.173, 16.171], [5.028, 2.621, 19.517], [10.389, 3.743, 19.739], [3.321, 8.015, 23.388], [5.07, 1.619, 23.812], [1.555, 10.407, 20.098], [10.291, 10.481, 18.24], [10.32, 1.292, 22.0], [1.523, 7.924, 19.875], [8.352, 7.901, 19.741], [5.071, 6.869, 23.813], [7.144, 3.856, 16.354], [6.82, 9.264, 21.804], [10.32, 4.016, 21.806], [8.615, 10.388, 20.221], [6.764, 9.154, 19.726], [8.686, 1.267, 18.677], [6.822, 8.014, 23.388], [10.392, 5.276, 18.501], [5.237, 10.399, 16.511], [5.066, 4.06, 23.761], [8.567, 4.061, 23.763], [6.648, 5.179, 18.138], [6.821, 1.292, 22.001], [1.686, 2.704, 19.875], [8.573, 6.868, 23.813], [5.07, 0.179, 22.288], [7.102, 7.408, 17.286], [8.598, 2.633, 20.14], [3.32, 4.015, 21.803], [3.388, 3.953, 19.61], [6.733, 3.822, 19.726], [1.569, 0.179, 22.285], [5.058, 5.11, 20.208], [5.07, 5.429, 22.288], [5.07, 9.309, 23.761], [8.569, 0.18, 22.288], [6.82, 4.014, 21.805], [5.21, 2.863, 16.698], [3.257, 9.137, 19.585], [1.568, 9.31, 23.759], [1.394, 1.221, 16.323], [8.445, 5.168, 20.12], [3.32, 9.264, 21.804], [10.32, 2.765, 23.389], [2.726, 7.597, 15.614], [1.57, 5.43, 22.288], [1.569, 6.869, 23.813], [3.322, 0.205, 18.295], [8.793, 5.11, 16.586], [5.272, 0.901, 14.032], [6.312, 9.114, 9.473], [1.294, 6.635, 18.49], [0.648, 10.497, 15.337], [6.038, 3.197, 13.166], [7.421, 2.376, 15.136], [1.33, 8.941, 15.849], [8.361, 9.778, 13.918], [2.928, 7.491, 17.859], [5.127, 9.887, 14.882], [6.961, 0.095, 18.355], [5.141, 7.951, 19.186], [3.989, 5.053, 17.741], [5.026, 4.649, 13.457], [1.003, 6.248, 16.274], [2.852, 2.976, 17.626], [10.251, 2.49, 18.168], [9.957, 5.922, 15.474], [6.65, 8.866, 14.558], [5.14, 6.621, 17.848], [6.942, 7.147, 15.48], [3.85, 4.364, 15.096], [9.247, 10.354, 15.314]]}, "structure_after_r2SCAN": {"cell_angstrom": [10.5, 10.5, 29.0], "elements": "O O Si O O O O O O O Si O O O Si Si O O Si Si O O Si Si O O Si O Si Si O Si Si Si Si Si O Si Si O Si O Si O O O O O Si O O O O O O Si O O O O O O O Si O O Si O O O O O Hf O O Hf O O O O O Hf Hf Hf O Hf O O O O Hf O O O Hf O O Hf Hf O O O O O O O Hf O O O Hf Hf Hf O O O O O O O O Hf O O O Hf Hf Hf O Hf O Hf O O Hf O O O O Hf Hf Hf O O O O O Ti Ti O O O Ti O Ge O O O Ti O O O Ge O Ti Ti O O", "tags": "010111010010110100001001011111000111000000000101000011110111110111111000211212212211112222212211112211211212211121122121221121121222211211221221111111111111111111111111", "positions_angstrom": [[8.918, 8.432, 8.366], [7.785, 0.908, 13.081], [9.775, 1.052, 7.132], [8.224, 10.316, 10.203], [1.718, 8.792, 12.139], [5.772, 0.578, 11.037], [4.837, 8.443, 7.964], [0.124, 6.688, 12.292], [6.283, 1.078, 8.58], [0.777, 1.049, 6.545], [6.728, 1.944, 13.772], [5.702, 6.305, 5.535], [0.671, 0.21, 10.885], [5.168, 6.595, 9.988], [7.134, 6.383, 6.408], [0.674, 9.997, 12.305], [3.78, 4.45, 5.28], [2.109, 9.531, 5.42], [1.842, 8.138, 6.261], [5.511, 2.351, 7.934], [2.316, 6.841, 13.82], [2.535, 3.349, 7.234], [4.111, 5.93, 5.931], [8.867, 3.458, 10.422], [6.579, 3.515, 7.711], [1.105, 0.488, 13.499], [0.465, 1.424, 9.893], [3.832, 4.386, 12.124], [1.68, 7.221, 12.391], [7.9, 8.786, 9.648], [4.159, 5.885, 7.555], [8.142, 3.76, 7.433], [2.794, 3.078, 8.803], [10.31, 5.102, 12.479], [2.526, 4.847, 11.276], [3.972, 3.957, 16.5], [8.94, 2.442, 6.833], [2.239, 0.499, 6.118], [9.228, 8.556, 6.775], [8.087, 7.658, 6.006], [5.133, 6.892, 8.398], [8.111, 5.044, 6.408], [3.501, 2.99, 5.97], [4.367, 2.756, 9.003], [4.866, 2.257, 6.46], [10.258, 2.673, 10.594], [2.849, 6.98, 5.612], [9.026, 4.585, 11.598], [3.508, 9.333, 8.293], [3.264, 0.193, 7.399], [6.653, 6.576, 7.95], [2.259, 8.384, 7.83], [7.647, 7.548, 10.742], [2.503, 6.468, 11.217], [1.196, 4.352, 12.077], [5.204, 9.64, 10.56], [0.204, 7.961, 6.318], [2.47, 4.337, 9.75], [7.631, 2.402, 10.568], [5.981, 6.135, 12.487], [3.832, 9.106, 14.427], [5.329, 8.532, 11.732], [8.663, 4.085, 8.944], [7.042, 0.976, 10.075], [3.74, 9.722, 9.851], [10.03, 4.89, 14.076], [6.084, 7.148, 11.237], [1.891, 1.842, 9.292], [9.698, 9.384, 12.68], [9.102, 10.183, 6.523], [2.8, 1.732, 5.187], [9.939, 0.973, 8.752], [10.407, 8.198, 23.254], [5.114, 10.504, 20.01], [7.423, 2.871, 17.903], [6.907, 2.95, 23.256], [1.928, 5.491, 19.845], [1.66, 4.243, 23.628], [3.407, 1.475, 21.867], [6.551, 5.508, 15.022], [10.405, 9.449, 21.67], [3.407, 2.949, 23.254], [5.244, 1.277, 17.898], [10.357, 9.259, 19.539], [8.877, 7.357, 14.942], [8.679, 6.518, 18.333], [8.657, 1.804, 23.68], [3.407, 6.726, 21.868], [6.908, 6.725, 21.868], [8.656, 9.493, 23.628], [8.657, 5.613, 22.156], [10.319, 7.85, 18.037], [10.408, 6.727, 21.864], [1.656, 1.802, 23.678], [1.595, 1.481, 18.19], [4.957, 7.311, 16.062], [5.12, 2.806, 19.383], [10.488, 3.921, 19.612], [3.407, 8.199, 23.255], [5.157, 1.803, 23.68], [1.635, 10.581, 19.966], [10.376, 10.664, 18.11], [10.406, 1.476, 21.868], [1.6, 8.103, 19.761], [8.426, 8.097, 19.606], [5.158, 7.053, 23.68], [7.26, 4.016, 16.228], [6.906, 9.448, 21.672], [10.406, 4.2, 21.674], [8.696, 10.573, 20.087], [6.849, 9.362, 19.596], [8.774, 1.468, 18.557], [6.908, 8.198, 23.255], [10.471, 5.481, 18.415], [5.301, 10.514, 16.412], [5.153, 4.244, 23.629], [8.654, 4.245, 23.63], [6.727, 5.368, 18.01], [6.907, 1.476, 21.868], [1.777, 2.88, 19.754], [8.659, 7.052, 23.68], [5.157, 0.362, 22.155], [7.192, 7.584, 17.15], [8.7, 2.807, 20.037], [3.407, 4.199, 21.67], [3.482, 4.121, 19.485], [6.82, 4.011, 19.598], [1.656, 0.363, 22.153], [5.144, 5.3, 20.073], [5.157, 5.613, 22.156], [5.156, 9.493, 23.628], [8.656, 0.364, 22.155], [6.907, 4.198, 21.672], [5.317, 3.027, 16.578], [3.346, 9.3, 19.458], [1.655, 9.493, 23.626], [1.481, 1.39, 16.2], [8.511, 5.355, 19.988], [3.407, 9.447, 21.671], [10.407, 2.949, 23.256], [2.838, 7.74, 15.503], [1.656, 5.613, 22.156], [1.656, 7.053, 23.68], [3.391, 0.361, 18.174], [8.896, 5.273, 16.5], [5.387, 1.046, 13.969], [6.318, 9.134, 9.46], [1.378, 6.823, 18.379], [0.718, 10.642, 15.253], [6.165, 3.318, 13.094], [7.548, 2.493, 15.067], [1.439, 9.088, 15.729], [8.451, 9.907, 13.861], [3.013, 7.682, 17.752], [5.22, 10.014, 14.774], [7.033, 0.327, 18.242], [5.243, 8.14, 19.058], [4.079, 5.207, 17.623], [5.086, 4.728, 13.369], [1.101, 6.399, 16.198], [2.963, 3.114, 17.508], [10.348, 2.683, 18.047], [10.069, 6.054, 15.383], [6.746, 9.001, 14.461], [5.253, 6.781, 17.741], [7.052, 7.276, 15.353], [3.942, 4.518, 14.99], [9.315, 10.49, 15.269]]}, "run_times": ["melt and quench of 2 cells with the learned potential PET-MAD, 64 runs (168 atoms): 2,078 to 5,121 s each on 4 vCPUs (AMD EPYC, Intel Xeon).", "r²SCAN relaxation, 128 runs (168 atoms): 101 to 669 s each on 16 vCPUs (AMD EPYC, Intel Xeon).", "HSE06 single point, 4 runs (168 atoms): 376 to 597 s each on 16 vCPUs (AMD EPYC)."]}